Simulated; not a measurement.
{"formula": "BaTa2As2", "space_group": "I4/mmm", "property": "Bader charges", "method": {"name": "r²SCAN, with Bader's analysis of the density", "program": "our DFT code", "known_error": "In our tests on over 100 crystals, our DFT code's and VASP's mean charges of an element differed by 0.01 e in the median, and by about 0.3 e at most, in perchlorates, where our DFT code's match a calculation with all the electrons."}, "notes": ["A Bader charge is not an oxidation state: in a salt it's usually smaller, and in an alloy it also counts how the atoms share the space.", "Our own script averages the atoms' charges, and gives any maximum of the density on a bond between two like atoms of a non-metal or metalloid to those atoms.", "Electrons between the atoms, as in an electride, count as an atom's unless the density has a maximum there.", "The values leave out spin–orbit coupling."], "values": {"mean_charges_e": {"Ba": 1.32, "Ta": 0.76, "As": -1.42}, "mean_basin_volumes_Å3": {"Ba": 26.1, "Ta": 18.0, "As": 27.4}}, "structure": {"cell": {"a": 4.033, "c": 14.371}, "sites": [["Ba", "2a", 0, 0, 0], ["Ta", "4d", 0, 0.5, 0.25], ["As", "4e", 0, 0, 0.3707]], "relaxed_in": "r²SCAN", "starting_structure": "a calculated one from the Alexandria database"}, "ground_state": {"method": "r²SCAN", "program": "our DFT code", "energy_above_hull_meV_per_atom": 45, "magnetic_order": "none"}, "run_times": {"this_property": ["Our DFT code, r²SCAN single point with Bader charges (5 atoms, 800 k-points): 15 s on 4 vCPUs (AMD EPYC)."]}}